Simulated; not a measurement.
{"formula": "BaGeO3", "space_group": "C2/c", "property": "point defect", "of": {"defect": "Sb on Ge's site", "site": ["Ge", "8f", 0.1243, 0.4577, 0.2468]}, "method": {"name": "HSE06 supercell at one k-point, with the atoms held where r²SCAN left them after a search in PBEsol, and corrected for its size", "program": "VASP 6.6.1, with our DFT code for the band gap and the permittivities, and pydefect 0.10.1 for the correction"}, "notes": ["Only the nearest neighbours are listed, so longer bonds may be left out.", "The remaining notes are on the crystal's structure and ground state.", "The gap in r²SCAN is typically 20 to 30% too narrow, by our tests."], "caution": "Some of these results are doubtful; see the notes after them.", "values": {"host_band_gap_eV": 5.42, "stable_charges": [1, 0, -1], "transition_levels": [{"charges": "+1/0", "above_valence_band_eV": 3.14, "below_conduction_band_eV": 2.28}, {"charges": "0/-1", "above_valence_band_eV": 3.47, "below_conduction_band_eV": 1.94}]}, "structure": {"cell": {"a": 13.221, "b": 7.651, "c": 11.681, "beta": 111.69}, "sites": [["Ba", "4c", 0.25, 0.25, 0], ["Ba", "8f", 0.0869, 0.2404, 0.4993], ["Ge", "4e", 0, 0.8319, 0.25], ["Ge", "8f", 0.1243, 0.4577, 0.2468], ["O", "4e", 0, 0.3635, 0.25], ["O", "8f", 0.0479, 0.069, 0.8919], ["O", "8f", 0.1093, 0.3078, 0.7484], ["O", "8f", 0.1253, 0.409, 0.1037], ["O", "8f", 0.2212, 0.4085, 0.3885]], "relaxed_in": "r²SCAN", "starting_structure": "a calculated one from the Alexandria database"}, "ground_state": {"method": "r²SCAN", "program": "our DFT code", "energy_above_hull_meV_per_atom": 0, "magnetic_order": "none"}, "notes_on_the_results": {"notes": ["Charges from +1 to −1 were calculated, in a supercell of 90 atoms whose images lie 11.7 Å apart. There, at one mean-value k-point, away from Γ, VASP relaxed 13 defect structures with PBEsol, and then, with r²SCAN, the best at each charge that the defect held. A relaxation stops, often at its first step in the second functional, once it is predicted to gain under 4 meV more in the first or 8 meV in the second, and that gain is counted. One that runs out of steps may have up to 50 meV left. The size correction (after Kumagai and Oba) uses a static permittivity of 7.2 to 8.8 by axis. Of two sites it is on the one that is lowest at a charge of +1, by 0.05 eV in PBEsol. Its other charges were started only there, and on another site its levels may differ.", "VASP then ran HSE06 on three of the defect's structures and on the perfect cell, with the atoms held. Those are the states that were stable in r²SCAN or might become so, and the hybrid hasn't tested any other charge. The valence-band top is the perfect cell's highest level, moved by r²SCAN's step from its k-point to the true top, and the gap of 5.4 eV is HSE06's by our DFT code.", "As the Fermi level rises through the gap, the defect's charge goes from +1 to 0, then −1. (+1/0) lies 3.14 eV above the valence-band top and 2.28 eV below the conduction-band bottom. (0/−1) lies 3.47 eV above the valence-band top and 1.94 eV below the conduction-band bottom.", "Counting from the valence-band top, the study from r²SCAN's energies, in the same gap, has (+1/0) at 2.93 eV; (0/−1) at 3.44 eV.", "At a charge of +1, it has 4 O at 1.85 to 1.91 Å, where Ge had 4 O at 1.72 to 1.81 Å. At a charge of 0, with one unpaired electron and 95% of the atoms' spin on two O and one Sb, it has 4 O at 1.96 to 1.99 Å, where Ge had 4 O at 1.72 to 1.81 Å, and lies 0.4 Å off the site. At a charge of −1, it has 3 O at 1.92 to 2.03 Å, where Ge had 4 O at 1.72 to 1.81 Å (of which 1 O is now 3.55 Å away), and lies 1.4 Å off the site.", "HSE06 often makes so wide a gap too narrow, by a few tenths of an eV or, in the widest, by over 2 eV, so levels may lie further from one edge or both than is given, and one just inside the true gap may be missed."], "on_the_method": {"known_error": "Twenty donors' levels were 0.13 eV from measured ones on average, but the eight deeper than 0.1 eV were 0.3 off and the worst 1.2."}}, "run_times": {"this_property": ["Our DFT code, r²SCAN single point (30 atoms, 18 k-points): 13 s on 4 vCPUs (AMD EPYC).", "Our DFT code, HSE06 single point with band energies (30 atoms, 15 k-points, bands at 1 k-point): 3.1 min on 16 vCPUs (AMD EPYC).", "Our DFT code, r²SCAN single point with band energies (30 atoms, 42 k-points, bands at 4 k-points): 9 s on 16 vCPUs (AMD EPYC).", "Our DFT code, r²SCAN DFPT Γ-point phonons, permittivity and Born charges with their ground state (30 atoms, 18 k-points, further k-points of its own for the field's response): 1.8 min on 16 vCPUs (AMD EPYC).", "pydefect, finite-size charge corrections, 14 runs: 2 to 3 s each on 4 vCPUs (AMD EPYC), summing to 33 s.", "Its runs, timed or not, include those on the perfect crystal, and the semilocal search for the defect's structures."]}}